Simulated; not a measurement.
{"series": "Core levels after adsorption of WF6 on hydroxylated amorphous oxides", "what_changes": "the oxide", "about": "These values are gathered from the members' own records, and the series may have further members that aren't given here. A pair of members is compared in the methods that have both. The methods disagree on it if two put it in opposite orders, each by more than any stated margin, and it's otherwise too close to tell if one is within that margin. Signs are counted likewise. A percentage is null where the mean size is within the margin. Agreement between methods doesn't show that they're right.", "quantities": [{"quantity": "W 4f7/2 binding energy from the clean face's vacuum level, in eV", "methods_and_checks": ["Plane-wave PAW DFT in VASP 6.6.1, as the difference of total energies with and without a core hole, corrected on a surface for the hole's periodic images. Each functional takes the same structure, which r²SCAN+rVV10 in our DFT code relaxed, mostly from a learned potential's proposal. Each element's binding energies are tied to one measured line, so the functionals' agreement on their size shows little, and it's their changes between members that test them. The runs have a frozen core, and on our test molecules r²SCAN's 2p shifts of Al, Si, P and S were on average 6 to 7% larger than all-electron PySCF's, by up to 0.6 eV, and some metals' were off by as large a share or more. A small shift whose initial- and final-state parts nearly cancel can be off by a larger one. A member with unlike atoms of an element gives the sort that its note names. Unless the quantity names an element, that atom can be of another element from one member to the next, as the one that binds comes first. Outside metals each face has its own zero, its vacuum level, so a change of binding energy between faces includes that of their potentials, and spectra wouldn't show it as it stands. Members can differ in their site and coverage, and their own records have the known errors."], "members": [{"member": "amorphous Al₂O₃ with 7.2 OH per nm²", "note": "4f7/2 of W in WF6, bonded to 6 F, and to O of the surface; its own record has a doubt; its sort is unchecked against measurements. Its energy was slow to settle, probably as electrons drifted into a level that the hole pulls down, so every functional's value may include some or all of that transfer.", "r²SCAN": 41.81, "HSE06": 42.31, "PBEsol": 41.21}, {"member": "amorphous InGaZnO₄ with 6.9 OH per nm²", "note": "4f7/2 of W in WF6, bonded to 6 F, and to O of the surface; its own record has a doubt; its sort is unchecked against measurements. Its energy was slow to settle, probably as electrons drifted into a level that the hole pulls down, so every functional's value may include some or all of that transfer.", "r²SCAN": 41.61, "HSE06": 42.28, "PBEsol": 41.04}, {"member": "amorphous HfO₂ with 6.7 OH per nm²", "note": "4f7/2 of W in WF6, bonded to 6 F, and to O of the surface; its own record has a doubt; its sort is unchecked against measurements. Its energy was slow to settle, probably as electrons drifted into a level that the hole pulls down, so every functional's value may include some or all of that transfer.", "r²SCAN": 41.91, "HSE06": 42.47, "PBEsol": 41.3}], "agreement": {"margin": 0.1, "all methods": {"on_each_member's_sign": {"agree": 3, "disagree": 0}, "on_each_pair's_order": {"agree": 1, "disagree": 0, "too_close_to_tell": 2}}, "HSE06 against r²SCAN": {"on_each_member's_sign": {"agree": 3, "disagree": 0}, "on_each_pair's_order": {"agree": 1, "disagree": 0, "too_close_to_tell": 2}, "mean_difference": 0.577, "mean_absolute_difference_as_percent_of_the_mean_size": 1.4, "mean_absolute_difference_in_changes_between_members_as_percent_of_their_mean_size": 56.7}, "PBEsol against r²SCAN": {"on_each_member's_sign": {"agree": 3, "disagree": 0}, "on_each_pair's_order": {"agree": 2, "disagree": 0, "too_close_to_tell": 1}, "mean_difference": -0.593, "mean_absolute_difference_as_percent_of_the_mean_size": 1.4, "mean_absolute_difference_in_changes_between_members_as_percent_of_their_mean_size": 13.3}}}, {"quantity": "shift from free WF6's W bonded to 6 F, in eV", "methods_and_checks": ["Plane-wave PAW DFT in VASP 6.6.1, as the difference of total energies with and without a core hole, corrected on a surface for the hole's periodic images. Each functional takes the same structure, which r²SCAN+rVV10 in our DFT code relaxed, mostly from a learned potential's proposal. Each element's binding energies are tied to one measured line, so the functionals' agreement on their size shows little, and it's their changes between members that test them. The runs have a frozen core, and on our test molecules r²SCAN's 2p shifts of Al, Si, P and S were on average 6 to 7% larger than all-electron PySCF's, by up to 0.6 eV, and some metals' were off by as large a share or more. A small shift whose initial- and final-state parts nearly cancel can be off by a larger one. A member with unlike atoms of an element gives the sort that its note names. Unless the quantity names an element, that atom can be of another element from one member to the next, as the one that binds comes first. Outside metals each face has its own zero, its vacuum level, so a change of binding energy between faces includes that of their potentials, and spectra wouldn't show it as it stands. Members can differ in their site and coverage, and their own records have the known errors."], "members": [{"member": "amorphous Al₂O₃ with 7.2 OH per nm²", "note": "4f7/2 of W in WF6, bonded to 6 F, and to O of the surface; counted from free WF6's W bonded to 6 F; its own record has a doubt; its sort is unchecked against measurements. Its energy was slow to settle, probably as electrons drifted into a level that the hole pulls down, so every functional's value may include some or all of that transfer.", "r²SCAN": -4.06, "HSE06": -4.13, "PBEsol": -3.97}, {"member": "amorphous InGaZnO₄ with 6.9 OH per nm²", "note": "4f7/2 of W in WF6, bonded to 6 F, and to O of the surface; counted from free WF6's W bonded to 6 F; its own record has a doubt; its sort is unchecked against measurements. Its energy was slow to settle, probably as electrons drifted into a level that the hole pulls down, so every functional's value may include some or all of that transfer.", "r²SCAN": -4.26, "HSE06": -4.17, "PBEsol": -4.14}, {"member": "amorphous HfO₂ with 6.7 OH per nm²", "note": "4f7/2 of W in WF6, bonded to 6 F, and to O of the surface; counted from free WF6's W bonded to 6 F; its own record has a doubt; its sort is unchecked against measurements. Its energy was slow to settle, probably as electrons drifted into a level that the hole pulls down, so every functional's value may include some or all of that transfer.", "r²SCAN": -3.96, "HSE06": -3.98, "PBEsol": -3.88}], "agreement": {"margin": 0.1, "all methods": {"on_each_member's_sign": {"agree": 3, "disagree": 0}, "on_each_pair's_order": {"agree": 1, "disagree": 0, "too_close_to_tell": 2}}, "HSE06 against r²SCAN": {"on_each_member's_sign": {"agree": 3, "disagree": 0}, "on_each_pair's_order": {"agree": 1, "disagree": 0, "too_close_to_tell": 2}, "mean_difference": 0.0, "mean_absolute_difference_as_percent_of_the_mean_size": 1.5, "mean_absolute_difference_in_changes_between_members_as_percent_of_their_mean_size": 53.3}, "PBEsol against r²SCAN": {"on_each_member's_sign": {"agree": 3, "disagree": 0}, "on_each_pair's_order": {"agree": 2, "disagree": 0, "too_close_to_tell": 1}, "mean_difference": 0.0967, "mean_absolute_difference_as_percent_of_the_mean_size": 2.4, "mean_absolute_difference_in_changes_between_members_as_percent_of_their_mean_size": 13.3}}}, {"quantity": "F 1s binding energy from the clean face's vacuum level, in eV", "methods_and_checks": ["Plane-wave PAW DFT in VASP 6.6.1, as the difference of total energies with and without a core hole, corrected on a surface for the hole's periodic images. Each functional takes the same structure, which r²SCAN+rVV10 in our DFT code relaxed, mostly from a learned potential's proposal. Each element's binding energies are tied to one measured line, so the functionals' agreement on their size shows little, and it's their changes between members that test them. The runs have a frozen core, and on our test molecules r²SCAN's 2p shifts of Al, Si, P and S were on average 6 to 7% larger than all-electron PySCF's, by up to 0.6 eV, and some metals' were off by as large a share or more. A small shift whose initial- and final-state parts nearly cancel can be off by a larger one. A member with unlike atoms of an element gives the sort that its note names. Unless the quantity names an element, that atom can be of another element from one member to the next, as the one that binds comes first. Outside metals each face has its own zero, its vacuum level, so a change of binding energy between faces includes that of their potentials, and spectra wouldn't show it as it stands. Members can differ in their site and coverage, and their own records have the known errors."], "members": [{"member": "amorphous Al₂O₃ with 7.2 OH per nm²", "note": "1s of F in WF6, bonded to W, and to Al of the surface; its sort is unchecked against measurements", "r²SCAN": 689.92, "HSE06": 689.84, "PBEsol": 689.85}, {"member": "amorphous InGaZnO₄ with 6.9 OH per nm²", "note": "1s of F in WF6, bonded to W, and to In of the surface; its sort is unchecked against measurements", "r²SCAN": 689.79, "HSE06": 689.83, "PBEsol": 689.68}, {"member": "amorphous HfO₂ with 6.7 OH per nm²", "note": "1s of F in WF6, bonded to W, and to Hf of the surface; its sort is unchecked against measurements", "r²SCAN": 689.83, "HSE06": 689.84, "PBEsol": 689.75}], "agreement": {"margin": 0.1, "all methods": {"on_each_member's_sign": {"agree": 3, "disagree": 0}, "on_each_pair's_order": {"agree": 0, "disagree": 0, "too_close_to_tell": 3}}, "HSE06 against r²SCAN": {"on_each_member's_sign": {"agree": 3, "disagree": 0}, "on_each_pair's_order": {"agree": 0, "disagree": 0, "too_close_to_tell": 3}, "mean_difference": -0.01, "mean_absolute_difference_as_percent_of_the_mean_size": 0.0, "mean_absolute_difference_in_changes_between_members_as_percent_of_their_mean_size": null}, "PBEsol against r²SCAN": {"on_each_member's_sign": {"agree": 3, "disagree": 0}, "on_each_pair's_order": {"agree": 1, "disagree": 0, "too_close_to_tell": 2}, "mean_difference": -0.0867, "mean_absolute_difference_as_percent_of_the_mean_size": 0.0, "mean_absolute_difference_in_changes_between_members_as_percent_of_their_mean_size": null}}}, {"quantity": "shift from free WF6's F bonded to W, in eV", "methods_and_checks": ["Plane-wave PAW DFT in VASP 6.6.1, as the difference of total energies with and without a core hole, corrected on a surface for the hole's periodic images. Each functional takes the same structure, which r²SCAN+rVV10 in our DFT code relaxed, mostly from a learned potential's proposal. Each element's binding energies are tied to one measured line, so the functionals' agreement on their size shows little, and it's their changes between members that test them. The runs have a frozen core, and on our test molecules r²SCAN's 2p shifts of Al, Si, P and S were on average 6 to 7% larger than all-electron PySCF's, by up to 0.6 eV, and some metals' were off by as large a share or more. A small shift whose initial- and final-state parts nearly cancel can be off by a larger one. A member with unlike atoms of an element gives the sort that its note names. Unless the quantity names an element, that atom can be of another element from one member to the next, as the one that binds comes first. Outside metals each face has its own zero, its vacuum level, so a change of binding energy between faces includes that of their potentials, and spectra wouldn't show it as it stands. Members can differ in their site and coverage, and their own records have the known errors."], "members": [{"member": "amorphous Al₂O₃ with 7.2 OH per nm²", "note": "1s of F in WF6, bonded to W, and to Al of the surface; counted from free WF6's F bonded to W; its sort is unchecked against measurements", "r²SCAN": -3.48, "HSE06": -3.62, "PBEsol": -3.49}, {"member": "amorphous InGaZnO₄ with 6.9 OH per nm²", "note": "1s of F in WF6, bonded to W, and to In of the surface; counted from free WF6's F bonded to W; its sort is unchecked against measurements", "r²SCAN": -3.6, "HSE06": -3.63, "PBEsol": -3.66}, {"member": "amorphous HfO₂ with 6.7 OH per nm²", "note": "1s of F in WF6, bonded to W, and to Hf of the surface; counted from free WF6's F bonded to W; its sort is unchecked against measurements", "r²SCAN": -3.56, "HSE06": -3.61, "PBEsol": -3.59}], "agreement": {"margin": 0.1, "all methods": {"on_each_member's_sign": {"agree": 3, "disagree": 0}, "on_each_pair's_order": {"agree": 0, "disagree": 0, "too_close_to_tell": 3}}, "HSE06 against r²SCAN": {"on_each_member's_sign": {"agree": 3, "disagree": 0}, "on_each_pair's_order": {"agree": 0, "disagree": 0, "too_close_to_tell": 3}, "mean_difference": -0.0733, "mean_absolute_difference_as_percent_of_the_mean_size": 2.1, "mean_absolute_difference_in_changes_between_members_as_percent_of_their_mean_size": null}, "PBEsol against r²SCAN": {"on_each_member's_sign": {"agree": 3, "disagree": 0}, "on_each_pair's_order": {"agree": 1, "disagree": 0, "too_close_to_tell": 2}, "mean_difference": -0.0333, "mean_absolute_difference_as_percent_of_the_mean_size": 0.9, "mean_absolute_difference_in_changes_between_members_as_percent_of_their_mean_size": null}}}, {"quantity": "shift from the substrate's own line, of a surface atom that the species has changed, in eV", "methods_and_checks": ["Plane-wave PAW DFT in VASP 6.6.1, as the difference of total energies with and without a core hole, corrected on a surface for the hole's periodic images. Each functional takes the same structure, which r²SCAN+rVV10 in our DFT code relaxed, mostly from a learned potential's proposal. Each element's binding energies are tied to one measured line, so the functionals' agreement on their size shows little, and it's their changes between members that test them. The runs have a frozen core, and on our test molecules r²SCAN's 2p shifts of Al, Si, P and S were on average 6 to 7% larger than all-electron PySCF's, by up to 0.6 eV, and some metals' were off by as large a share or more. A small shift whose initial- and final-state parts nearly cancel can be off by a larger one. A member with unlike atoms of an element gives the sort that its note names. Unless the quantity names an element, that atom can be of another element from one member to the next, as the one that binds comes first. Outside metals each face has its own zero, its vacuum level, so a change of binding energy between faces includes that of their potentials, and spectra wouldn't show it as it stands. Members can differ in their site and coverage, and their own records have the known errors."], "members": [{"member": "amorphous Al₂O₃ with 7.2 OH per nm²", "note": "2p3/2 of surface Al bonded to 5 O, and to F of the species; its sort is unchecked against measurements", "r²SCAN": -0.3, "HSE06": -0.31, "PBEsol": -0.3}, {"member": "amorphous InGaZnO₄ with 6.9 OH per nm²", "note": "3d5/2 of surface In bonded to 4 O, and to 2 F of the species; its sort is unchecked against measurements", "r²SCAN": 0.8, "HSE06": 0.85, "PBEsol": 0.75}, {"member": "amorphous HfO₂ with 6.7 OH per nm²", "note": "4f7/2 of surface Hf bonded to 5 O, and to 2 F of the species; its sort is unchecked against measurements", "r²SCAN": 0.74, "HSE06": 0.8, "PBEsol": 0.68}], "agreement": {"margin": 0.1, "all methods": {"on_each_member's_sign": {"agree": 3, "disagree": 0}, "on_each_pair's_order": {"agree": 2, "disagree": 0, "too_close_to_tell": 1}}, "HSE06 against r²SCAN": {"on_each_member's_sign": {"agree": 3, "disagree": 0}, "on_each_pair's_order": {"agree": 2, "disagree": 0, "too_close_to_tell": 1}, "mean_difference": 0.0333, "mean_absolute_difference_as_percent_of_the_mean_size": 6.5, "mean_absolute_difference_in_changes_between_members_as_percent_of_their_mean_size": 6.4}, "PBEsol against r²SCAN": {"on_each_member's_sign": {"agree": 3, "disagree": 0}, "on_each_pair's_order": {"agree": 2, "disagree": 0, "too_close_to_tell": 1}, "mean_difference": -0.0367, "mean_absolute_difference_as_percent_of_the_mean_size": 6.0, "mean_absolute_difference_in_changes_between_members_as_percent_of_their_mean_size": 5.5}}}]}